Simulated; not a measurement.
{"formula": "Mn5TiO12", "space_group": "C2/m", "property": "magnetic ground state among collinear orders", "method": {"name": "r²SCAN+U+rVV10 (U = 1.7 eV on Mn and 1.4 eV on Ti)", "program": "dft", "known_error": "On oxides and halides with a U in our tests, it told rightly whether a magnet has a net moment or is an antiferromagnet in 158 of 184, missed measured ordered moments by 0.3 μB on average, and gave an order to 10 of 11 that really have none. Its competing phases and elements may have used any of our builds. Put on one zero, their energies agreed within 0.13 meV per atom in nine of ten, but about one magnetic run in fifty ended in another state."}, "notes": ["The moments are spins alone, and a site's is that within a sphere whose radius is about 0.4 of its atom's shortest bond.", "A label such as Mn1 counts that element's sites, in the structure's order.", "In our tests on oxides, the gap in r²SCAN with a U missed measured ones by 0.5 eV on average, and was about as often too wide as too narrow."], "caution": "Some of these results are doubtful; see the notes after them.", "structure": {"cell": {"a": 4.995, "b": 8.651, "c": 8.984, "beta": 100.67}, "sites": [["Mn", "2a", 0, 0, 0], ["Mn", "4g", 0, 0.3332, 0], ["Mn", "4h", 0, 0.1667, 0.5], ["Ti", "2d", 0, 0.5, 0.5], ["O", "4i", 0.1945, 0, 0.6085], ["O", "4i", 0.3689, 0, 0.1065], ["O", "8j", 0.1313, 0.1667, 0.8939], ["O", "8j", 0.2069, 0.3292, 0.6085]], "relaxed_in": "r²SCAN+U+rVV10 (U = 1.7 eV on Mn and 1.4 eV on Ti)", "starting_structure": "a calculated one from the Alexandria database"}, "values": {"magnetic_order": "ferromagnetic", "kind_of_order_is_decided_in_this_method": true, "net_moment_μB_per_formula_unit": 15.0, "magnetisation_T": 0.92, "site_moments_μB": {"Mn1": 2.72, "Mn2": 2.72, "Mn3": 2.66, "Ti": 0.03, "O2": -0.06, "O3": -0.06}, "list_of_orders": [{"order": "parallel spins", "energy_meV_per_magnetic_atom": 0}, {"order": "spins opposed in none of the Mn1–Mn2 pairs at 2.88 Å, none of the Mn3–Mn3 pairs at 2.88 Å and half of the Mn1–Mn3 pairs at 4.72 Å", "energy_meV_per_magnetic_atom": 0.7}, {"order": "spins opposed in none of the Mn1–Mn2 pairs at 2.88 Å, none of the Mn3–Mn3 pairs at 2.88 Å and all of the Mn1–Mn3 pairs at 4.72 Å", "energy_meV_per_magnetic_atom": 1.3}, {"order": "spins opposed in all of the Mn1–Mn2 pairs at 2.88 Å, none of the Mn3–Mn3 pairs at 2.88 Å and all of the Mn1–Mn3 pairs at 4.72 Å", "energy_meV_per_magnetic_atom": 15.7}]}, "ground_state": {"method": "r²SCAN+U+rVV10", "program": "dft", "energy_above_hull_meV_per_atom": 104}, "notes_on_the_results": {"notes": ["By their coarse meshes of k-points, the list's energies can be several meV off.", "This is the lowest state found from 39 collinear starts. The list's distances and energies, per Mn, are from rougher runs with fewer k-points, on the structure relaxed from parallel spins. With the full k-points, and relaxed only where that promised a gain, the best other state lies 0.7 meV per Mn higher. The list leaves out further states, from +9.7 up."]}}